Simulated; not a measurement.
{"formula": "BaZr4(PO4)6", "space_group": "R-3", "property": "point defect", "of": {"defect": "O vacancy", "site": ["O", "18f", -0.0201, 0.1818, 0.8013]}, "method": {"name": "r²SCAN supercell at one k-point, searched from several starting structures in PBEsol, corrected for its size, and set against HSE06's band edges", "program": "VASP 6.6.1, with our DFT code for the band edges and the permittivity, our DFT code for the search for higher spins, and pydefect 0.10.1 for the correction", "known_error": "Seven anion vacancies' levels were 0.6 eV from measured ones on average; formation energies were 0.5 eV off for Schottky and Frenkel pairs, nearly all in halides, and a like calculation of neutral oxygen vacancies was 0.8 eV off."}, "notes": ["The remaining notes are on the crystal's structure and ground state.", "The gap in r²SCAN is typically 20 to 30% too narrow, by our tests."], "caution": "Some of these results are doubtful; see the notes after them.", "values": {"host_band_gap_eV": 6.43, "stable_charges": null, "transition_levels": [{"charges": "+2/0", "above_valence_band_eV": 2.71, "below_conduction_band_eV": 3.72}, {"charges": "0/-1", "above_valence_band_eV": 5.59, "below_conduction_band_eV": 0.84}], "formation_energy_with_fermi_level_at_valence_band_top_eV": {"+2": -4.01, "+1": -1.1, "0": 1.4, "-1": 7.0}, "formation_energy_with_fermi_level_in_mid_gap_eV": 1.4, "growth_for_these_energies": {"favours_the_defect": "most", "chemical_potentials_from_elements_at_0_K_eV": {"O": -3.56}, "in_equilibrium_with": ["elemental P", "solid BaZr(PO₄)₂ from the Materials Project", "solid ZrO₂ from the Materials Project"]}, "opposite_growth": {"chemical_potentials_from_elements_at_0_K_eV": {"O": -1.1}, "in_equilibrium_with": ["O₂ gas at 1000 K and 1 bar"], "adds_to_formation_energy_eV": 2.46}, "unpaired_electrons": {"+2": 0, "0": 0, "-1": 1}, "capture_of_a_carrier": {"charge_before": 2, "captures": "electron", "zero_phonon_line_eV": 3.51, "relaxation_energy_eV": null, "mean_phonon_energy_meV": null, "huang_rhys_factor": null, "classical_barrier_to_nonradiative_capture_eV": null, "emission_peak_if_radiative_eV": null, "emission_width_at_300_K_eV": null}}, "structure": {"cell": {"a": 8.673, "c": 24.121}, "sites": [["Ba", "3a", 0, 0, 0], ["Zr", "6c", 0, 0, 0.1509], ["Zr", "6c", 0, 0, 0.3522], ["P", "18f", 0.0049, 0.2885, 0.7483], ["O", "18f", -0.0201, 0.1818, 0.8013], ["O", "18f", -0.0047, 0.8129, 0.9073], ["O", "18f", 0.0733, 0.223, 0.7002], ["O", "18f", 0.0573, 0.2194, 0.3989]], "relaxed_in": "r²SCAN", "starting_structure": "a measured one from the Crystallography Open Database"}, "ground_state": {"method": "r²SCAN", "program": "our DFT code", "energy_above_hull_meV_per_atom": 0, "magnetic_order": "none"}, "notes_on_the_results": {"notes": ["Charges from +2 to −2 were calculated, in a supercell of 105 atoms whose images lie 9.5 Å apart. There, at one mean-value k-point, away from Γ, VASP relaxed twelve defect structures with PBEsol, and then, with r²SCAN, the best at each charge that the defect held. A relaxation stops, often at its first step in the second functional, once it is predicted to gain under 4 meV more in the first or 8 meV in the second, and that gain is counted. One that runs out of steps may have up to 50 meV left. The size correction (after Kumagai and Oba) uses a static permittivity of 9.3 to 12.1 by axis. Of three sites it is on the one that is lowest at a charge of +2, by 0.39 and 0.60 eV in PBEsol. Its other charges were started only there, and on another site its levels may differ. Of the four sites that O has, only three were calculated.", "Aligned by the mean electrostatic potential, HSE06's valence-band top lies 0.82 eV below r²SCAN's, and its conduction-band bottom 0.37 eV above r²SCAN's, whose gap is 5.24 eV with the supercell's settings. Unless it is said below, a deep level stays put while those edges move, so its depth changes by that edge's shift.", "The level (+2/0) takes more than one electron at once (negative U), and there the charge +1 lies 0.21 eV higher.", "At a charge of +2, one P atom nearby moves 1.4 Å away from the site, and then has 4 O at 1.50 to 1.72 Å. At a charge of 0, its nearest P (at first 1.53 Å away) moves about 0.35 Å inwards. At a charge of −1, with one unpaired electron and 87% of the atoms' spin on one Zr, its nearest P (at first 1.53 Å away) moves about 0.35 Å inwards.", "Where a closed shell's last filled and first empty orbitals lay close in energy and were at least partly localised, our DFT code relaxed it in r²SCAN both without spin and as a triplet. For the charge of −2, where they lay 0.05 eV apart, the triplet puts an electron into the conduction band, and so isn't counted as a state of the defect; its total energy is 0.35 eV lower than the closed shell's. With the true, wider gap the defect might hold such a triplet, so the spin at −2 is unsure in r²SCAN. No state with opposed spins and no net moment was sought.", "For the charge of −2 the higher spin is passed over only for how its spread carriers are counted. With the true, wider gap the defect might hold them otherwise than in r²SCAN, and that spin might then be the lower. So the energy at a charge of −2 turns on that, and isn't settled. That leaves the list of stable charges unsettled.", "At a charge of +2 the defect can capture an electron from the conduction-band bottom, which frees 3.51 eV. The energy that the atoms then give to phonons is uncertain, since before they move the captured carrier may lie partly in a band, so it isn't given, and nor is what follows from it. Any error in HSE06's gap passes into these energies. This capture is at the level (+2/+1), 2.91 eV above the valence-band top and 3.51 eV below the conduction-band bottom. That isn't among the levels above, since the state at a charge of +1 seems to miss being stable by 0.21 eV (which isn't settled) where it comes nearest. In that state, with one unpaired electron and 74% of the atoms' spin on one P and two O, its nearest P (at first 1.53 Å away) moves by under 0.05 Å on average. The electron is taken from its band's edge, though by this method it first traps itself in this crystal, by 0.93 eV, which would lower the zero-phonon line by as much.", "These numbers aren't settled, and are only for information. The charges that came out stable are +2, 0 and −1. With the Fermi level at the valence-band top, the formation energy came out at 13.69 eV at a charge of −2.", "O₂ is taken as no richer than at 1000 K and 1 bar, and all else is at 0 K. With the Fermi level less than 2.01 eV above the valence-band top its energy is below zero, so it would form until it had pushed the Fermi level back.", "By this method, the last electron at a charge of −1 is bound hardly more deeply, if at all, than one that traps itself in the perfect crystal, which gains 0.93 eV with its self-interaction avoided. So it may belong or pass to the host, and that charge may not be stable. Only the nearest neighbours are listed, so longer bonds may be left out. HSE06 often makes so wide a gap too narrow, by a few tenths of an eV or, in the widest, by over 2 eV, so levels may lie further from one edge or both than is given, and one just inside the true gap may be missed. The edges' error also passes into the formation energies of charged states, and of those with a shallow or localised carrier."]}, "run_times": {"this_property": ["Our DFT code, r²SCAN single point (35 atoms, 25 k-points): 15 s on 4 vCPUs (AMD EPYC).", "Our DFT code, HSE06 single point with band energies (35 atoms, 16 k-points, bands at 2 k-points): 2.0 min on 16 vCPUs (AMD EPYC).", "Our DFT code, r²SCAN single point with band energies (35 atoms, 50 k-points, bands at 4 k-points): 12 s on 16 vCPUs (AMD EPYC).", "Our DFT code, r²SCAN DFPT Γ-point phonons, permittivity and Born charges with their ground state (35 atoms, 25 k-points, further k-points of its own for the field's response): 83 s on 16 vCPUs (AMD EPYC).", "pydefect, finite-size charge corrections, 17 runs: 2 to 4 s each on 4 vCPUs, summing to 48 s.", "Our DFT code, r²SCAN relaxation of a supercell's atoms, to compare its spins, 2 runs (104 atoms, 1 k-point, 4 steps): 2.8 min and 8.3 min (spin-polarised) on 4 vCPUs (Intel Xeon).", "Its runs, timed or not, include those on the perfect crystal, and any on an element, but not those behind its hull of competing phases."]}}